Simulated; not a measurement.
{"formula": "Ra2In2O5", "space_group": "Ima2", "property": "self-trapping of a carrier as a small polaron", "of": {"carrier": "electron"}, "method": {"name": "r²SCAN supercell at one k-point, searched from several distortions in PBEsol, with the carrier's self-interaction avoided by taking its energy from an orbital of the distorted, neutral cell and its forces from a run with a twentieth of it, and corrected for the cell's size", "program": "VASP 6.6.1, with our DFT code for the permittivities, and pydefect 0.10.1 for the correction", "known_error": "In 34 cases in oxides and halides, of which only three were free holes, it agreed with measurement on whether a carrier traps itself."}, "notes": ["A starting distortion around a single atom was calculated for In, and for no other element.", "Only a few of the crystal's bonds and sites were distorted, so a trap elsewhere isn't ruled out.", "The values leave out spin–orbit coupling.", "The remaining notes are on the crystal's structure and ground state.", "Nearly all the compounds of Ra from which the hull is built are copies of like elements' compounds, so a missing competing phase is likelier than usual.", "The gap of an oxide of Zn, Cd, In or tetravalent Sn in r²SCAN is often half the real one."], "structure": {"cell": {"a": 16.945, "b": 6.203, "c": 6.092}, "sites": [["Ra", "8c", 0.1112, 0.0101, 0], ["In", "4a", 0, 0, 0.4961], ["In", "4b", 0.25, 0.5599, 0.0163], ["O", "4b", 0.25, 0.6521, 0.3433], ["O", "8c", 0.0064, 0.7459, 0.2497], ["O", "8c", 0.1366, 0.0491, 0.4784]], "relaxed_in": "r²SCAN", "starting_structure": "a guess, made by putting other elements into another crystal's structure, with its cell estimated from like compounds, by learned potentials and a fit to DFT's volumes"}, "values": {"trapping_energy_eV": 0.0}, "ground_state": {"method": "r²SCAN", "program": "our DFT code", "energy_above_hull_meV_per_atom": 10, "magnetic_order": "none"}, "notes_on_the_results": {"notes": ["The supercell has 72 atoms, and its images lie 9.5 Å apart. In that cell, at one mean-value k-point, away from Γ, VASP relaxed three starting distortions with PBEsol, in which none bound the electron, and then the likeliest of them with r²SCAN. In r²SCAN, at that k-point, the undistorted cell's lowest empty orbital is 51% on In and 45% on O, counting only what lies within spheres about the atoms, which would miss much of it if it is s-like.", "No self-trapped electron was found. Held on and around one In (one with 4 O neighbours), it costs 0.60 eV more than a free electron at the conduction-band bottom, and is on the verge of spreading out. So the trapping energy is given as 0. A large polaron, wider than the cell, isn't ruled out."]}, "run_times": {"this_property": ["Our DFT code, r²SCAN single point (18 atoms, 32 k-points): 44 s on 4 vCPUs (Intel Xeon).", "Our DFT code, r²SCAN DFPT Γ-point phonons, permittivity and Born charges with their ground state (18 atoms, 75 k-points, 192-point k-mesh for the field's response in a reduced basis): 44 min on 16 vCPUs (Intel Xeon).", "pydefect, finite-size charge corrections: 5 s on 4 vCPUs (AMD EPYC)."]}}